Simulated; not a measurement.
{"formula": "Si2CN4", "space_group": "Aea2", "property": "a dopant's or impurity's charge states, levels and formation energy", "of": {"defect": "Ga on Si's site"}, "series": ["Guests on Si's site in Si2CN4 (Aea2)", "Ga on Si's site in different crystals"], "results": {"r²SCAN": {"method": {"name": "r²SCAN supercell at one k-point, searched from several starting structures in PBEsol, corrected for its size, and set against HSE06's band edges, with the energies of the states that are stable or nearly so from a larger supercell of 168 atoms", "program": "VASP 6.6.1 for the supercells and the alignment of the band edges, and our DFT code for the host's permittivities, gap in HSE06 and competing phases, with our own scripts for the search, the relaxations and the size correction", "known_error": "As it's run here, 23 levels of single acceptors were 0.20 eV from measured ones on average, or 48% of their mean depth, and mostly too deep. It gave no value for 1 more, which may be the harder ones. The tests of the method as it's run here weren't blind: the calculation, and our rules for which values count, were refined after results on those cases had been seen, though nothing was fitted to them. With earlier builds and no larger supercell, a blind test missed our pass mark on 15 acceptors, whose depths were 0.20 eV from measured ones on average (75% of the mean depth), and mostly too large. Localised holes have come out as much as 0.8 eV too deep, which for Zn in Ga₂O₃ was 108% of the measured depth. Formation energies were checked only for 8 interstitial 3d metals in Si, and were 0.43 eV (16%) from measured ones on average, and mostly too low.", "formation_energies": "They are VASP's, all lowered by 0.05 eV, which is our DFT code's difference from it on single points at a charge of −1, each with its own elements. That is because VASP's PAW files here are lighter."}, "values": {"host_band_gap_in_HSE06_eV": 5.77, "stable_charges": [0, -1], "further_charges_may_be_stable": true, "transition_levels": [{"charges": "0/-1", "rests_on": "the carrier's orbital in the distorted cell without it, which avoids self-interaction", "above_valence_band_eV": 1.38, "below_conduction_band_eV": 4.4, "kind": "hole localised at the defect"}], "formation_energy_with_fermi_level_at_valence_band_top_eV": {"0": 1.81, "-1": 3.19}, "formation_energy_with_fermi_level_in_mid_gap_eV": 0.3, "growth_for_these_energies": {"chemical_potentials_from_elements_at_0_K_eV": {"Ga": -1.3, "Si": -2.98}, "in_equilibrium_with": ["the phases into which the crystal would decompose, in its place", "solid GaN from the Materials Project", "solid Si₃N₄ from the Materials Project"]}, "unpaired_electrons": {"0": 1, "-1": 0}, "capture_of_a_carrier": {"charge_before": 0, "captures": "electron", "zero_phonon_line_eV": 4.4, "relaxation_energy_eV": 0.73, "mean_phonon_energy_meV": 83, "huang_rhys_factor": 8.7, "classical_barrier_to_nonradiative_capture_eV": 4.63, "emission_peak_if_radiative_eV": 3.67, "emission_width_at_300_K_eV": 0.6}}, "bader_charges": {"method": "Bader's partition of r²SCAN's density in our DFT code, on VASP's structures and spins, in units of e. They are usually much smaller than formal charges.", "by_the_cell's_charge": {"−1": {"guest": 1.81, "atom_that_it_replaces": 3.25, "nearest_neighbours": [{"element": "N", "count": 4, "mean_charge": -2.06, "in_the_perfect_crystal": -2.26}]}, "−3": {"guest": 1.8, "atom_that_it_replaces": 3.25, "nearest_neighbours": [{"element": "N", "count": 4, "mean_charge": -2.06, "in_the_perfect_crystal": -2.26}]}}}, "second_code": {"method": "Our DFT code repeated the stable states in r²SCAN as single points on VASP's structures and spins, with its own PAW files and its own energies of the elements. It then searched each for a lower electronic state, with the spin free and the atoms held. The structures, the band edges, any change in a larger supercell and any hydrogen-like estimate are taken from the first calculation, so those aren't checked. For a localised carrier only the closed shell at its structure was repeated, since its energy is taken from that.", "levels_above_valence_band": {"(0/−1)": {"VASP_eV": 1.38, "dft_eV": 1.38, "difference_as_percent_of_the_gap": 0.1}}, "formation_energy_from_the_elements_in_mid_gap": {"VASP_eV": 2.02, "dft_eV": 1.98, "difference_as_percent": -2.3}, "search_by_charge": {"−1": "It found no state more than 0.05 eV lower.", "−3": "It found no state more than 0.05 eV lower."}}}, "HSE06": {"method": {"name": "HSE06 supercell at one k-point, with the atoms relaxed from where r²SCAN left them after a search in PBEsol, and from its own state with a further hole, and corrected for its size, with r²SCAN's changes of energy in a larger supercell of 168 atoms", "program": "Our DFT code, after the semilocal runs in VASP 6.6.1, with our own scripts for the search, the relaxations and the size correction", "known_error": "As it's run here, 22 levels of single acceptors were 0.12 eV from measured ones on average, or 29% of their mean depth. It gave no value for 2 more, which may be the harder ones. The tests of the method as it's run here weren't blind: the calculation, and our rules for which values count, were refined after results on those cases had been seen, though nothing was fitted to them. It usually binds a localised hole less deeply than the study in r²SCAN does."}, "values": {"host_band_gap_eV": 5.78, "stable_charges": null, "transition_levels": [{"charges": "0/-1", "above_valence_band_eV": 0.61, "below_conduction_band_eV": 5.17}, {"charges": "-1/-3", "above_valence_band_eV": null, "below_conduction_band_eV": null}], "capture_of_a_carrier": {"charge_before": 0, "captures": "electron", "zero_phonon_line_eV": 5.17, "relaxation_energy_eV": 0.65, "mean_phonon_energy_meV": 81, "huang_rhys_factor": 8.0, "classical_barrier_to_nonradiative_capture_eV": 7.85, "emission_peak_if_radiative_eV": 4.52, "emission_width_at_300_K_eV": 0.57}}}, "DD-RSH-CAM": {"method": {"name": "DD-RSH-CAM supercell at one k-point, with the atoms relaxed from where r²SCAN left them after a search in PBEsol, and from its own state with a further hole, and corrected for its size, with r²SCAN's changes of energy in a larger supercell of 168 atoms", "program": "Our DFT code, after the semilocal runs in VASP 6.6.1, with our own scripts for the search, the relaxations and the size correction", "known_error": "As it's run here, 20 levels of single acceptors were 0.53 eV from measured ones on average, or 122% of their mean depth, and mostly too deep. We count that as a miss. It gave no value for 4 more, which may be the harder ones. The tests of the method as it's run here weren't blind: the calculation, and our rules for which values count, were refined after results on those cases had been seen, though nothing was fitted to them. Localised holes have come out over 1 eV too deep, which for Li in MgO is over 150% of the measured depth."}, "values": {"host_band_gap_eV": 7.46, "stable_charges": null, "transition_levels": [{"charges": "+1/0", "above_valence_band_eV": 0.91, "below_conduction_band_eV": 6.54}, {"charges": "0/-1", "above_valence_band_eV": 1.58, "below_conduction_band_eV": 5.88}, {"charges": "-1/-3", "above_valence_band_eV": null, "below_conduction_band_eV": null}], "capture_of_a_carrier": {"charge_before": 0, "captures": "electron", "zero_phonon_line_eV": 5.88, "relaxation_energy_eV": 0.85, "mean_phonon_energy_meV": 82, "huang_rhys_factor": 10.4, "classical_barrier_to_nonradiative_capture_eV": 7.4, "emission_peak_if_radiative_eV": 5.03, "emission_width_at_300_K_eV": 0.65}}}}, "agreement": "This defect has no settled list of stable charges in HSE06 or DD-RSH-CAM, so the functionals aren't compared on those, or on whether it has donor or acceptor levels. The one level that can be compared is (0/−1): r²SCAN, HSE06 and DD-RSH-CAM put it 24%, 11% and 21% of the way up their gaps, and differ by 13% of the gap. Levels that aren't settled in HSE06 and DD-RSH-CAM are left out of this comparison, and may differ more. These results aren't independent: the hybrids start from r²SCAN's structures and spins, from each other's, or from their own with a further hole, and try no other charge, and r²SCAN takes HSE06's band edges. At a charge of +1 their spins differ, with a net moment of 0 μB in r²SCAN, 2 μB in HSE06 and 2 μB in DD-RSH-CAM.", "formation_energy_from_the_elements_in_mid_gap": {"about": "The guest comes from its element at 0 K, and any atom that it replaces returns to its own, so no compound limits their chemical potentials. The Fermi level is in the middle of HSE06's gap, and each method has its own lowest charge there. The elements have r²SCAN's structures and magnetic orders in each method, but for weak moments and moves worth under 0.05 eV, and any change that r²SCAN found in a larger supercell is added in each, unless the notes on HSE06 say otherwise. Unless it's noted otherwise, the r²SCAN and rev-vdW-DF2 values are VASP's, shifted by our DFT code's difference from it on single points in r²SCAN. The HSE06 value comes from the same code and supercells as its levels, with no dispersion forces. The rev-vdW-DF2 value comes from single points in VASP on r²SCAN's structures and spins, at each charge within 0.5 eV of the lowest in r²SCAN. HSE06's and rev-vdW-DF2's formation energies haven't been checked against measurements.", "r²SCAN": {"program": "VASP, shifted towards our DFT code", "charge": -1, "energy_eV": 1.98}, "HSE06": {"program": "our DFT code", "charge": -1, "energy_eV": 1.96, "by_charge_with_fermi_level_at_valence_band_top_eV": {"0": 4.25, "−1": 4.86}}, "rev-vdW-DF2": {"program": "VASP, shifted towards our DFT code", "charge": -1, "energy_eV": 1.88}, "agreement": {"on_the_sign": "they agree", "spread_eV": 0.1, "spread_as_percent_of_the_mean_size": 5}}, "explaining_quantities": {"about": "These are for the first supercell, and the charges that came out stable, except those whose energy is only an estimate. Each functional relaxes from the last one's structure, and stops once it's predicted to gain under 8 meV more (16 in r²SCAN, after its first step), so distances may be a few hundredths of an Å off its own minimum, or still the last one's. One k-point can split bonds that should be equal, by as much as 6% for a soft centre in a narrow gap, and so a splitting of that size doesn't show a real distortion. A guest's move off its site may be false too. Orbitals are Kohn–Sham ones at the supercell's one k-point, which misses the band edges, and count from that functional's own valence-band top with no correction for the cell's charge, so they aren't transition levels. The nearest atoms needn't all be bonded.", "host_band_edges_on_r²SCAN's_structure_with_the_mean_potentials_aligned": {"r²SCAN": {"valence_band_top_eV": 0.0, "conduction_band_bottom_eV": 4.94}, "HSE06": {"valence_band_top_eV": -0.61, "conduction_band_bottom_eV": 5.17}}, "host_static_permittivity_in_r²SCAN_principal_values": [5.0, 5.1, 8.9], "r²SCAN": {"moments_and_shares": "within VASP's atomic spheres", "nearest_atoms_of_the_replaced_atom_Å": {"N": [1.69, 1.72, 1.73, 1.73]}, "by_charge": {"0": {"nearest_atoms_Å": {"N": [1.86, 1.86, 1.87, 1.98]}, "guest_off_its_site_Å": 0.05, "largest_move_of_a_host_atom_Å": 0.44, "percent_of_the_trapped_carrier_on_the_guest": 1}, "-1": {"nearest_atoms_Å": {"N": [1.87, 1.88, 1.9, 1.91]}, "guest_off_its_site_Å": 0.13, "largest_move_of_a_host_atom_Å": 0.51, "the_cell's_moment_μB": 0, "highest_filled_orbital": {"eV": 0.11, "percent_on_the_guest": 2}, "lowest_empty_orbital": {"eV": 5.1, "percent_on_the_guest": 0}}, "-3": {"is_settled": false, "nearest_atoms_Å": {"N": [1.86, 1.87, 1.91, 1.91]}, "guest_off_its_site_Å": 0.16, "largest_move_of_a_host_atom_Å": 1.12, "the_cell's_moment_μB": 0, "highest_filled_orbital": {"eV": 1.49, "percent_on_the_guest": 0}, "lowest_empty_orbital": {"eV": 4.49, "percent_on_the_guest": 0}}}}, "HSE06": {"moments_and_shares": "Hirshfeld's and Voronoi's, in our DFT code", "nearest_atoms_of_the_replaced_atom_Å": {"N": [1.69, 1.72, 1.73, 1.73]}, "by_charge": {"0": {"is_settled": false, "nearest_atoms_Å": {"N": [1.86, 1.86, 1.87, 1.97]}, "guest_off_its_site_Å": 0.05, "largest_move_of_a_host_atom_Å": 0.42, "the_cell's_moment_μB": 1, "moment_on_the_guest_μB": 0.01, "highest_filled_orbital": {"eV": 0.01, "percent_on_the_guest": 0}, "lowest_empty_orbital": {"eV": 0.66, "percent_on_the_guest": 1}}, "-1": {"is_settled": false, "nearest_atoms_Å": {"N": [1.87, 1.89, 1.9, 1.91]}, "guest_off_its_site_Å": 0.12, "largest_move_of_a_host_atom_Å": 0.48, "the_cell's_moment_μB": 0, "highest_filled_orbital": {"eV": 0.1, "percent_on_the_guest": 1}, "lowest_empty_orbital": {"eV": 5.97, "percent_on_the_guest": 0}}, "-3": {"is_settled": false, "nearest_atoms_Å": {"N": [1.87, 1.87, 1.9, 1.91]}, "guest_off_its_site_Å": 0.14, "largest_move_of_a_host_atom_Å": 1.12, "the_cell's_moment_μB": 0, "highest_filled_orbital": {"eV": 1.43, "percent_on_the_guest": 0}, "lowest_empty_orbital": {"eV": 5.44, "percent_on_the_guest": 0}}}}, "DD-RSH-CAM": {"moments_and_shares": "Hirshfeld's and Voronoi's, in our DFT code", "nearest_atoms_of_the_replaced_atom_Å": {"N": [1.69, 1.72, 1.73, 1.73]}, "by_charge": {"+1": {"is_settled": false, "nearest_atoms_Å": {"N": [1.83, 1.84, 1.94, 1.95]}, "guest_off_its_site_Å": 0.07, "largest_move_of_a_host_atom_Å": 0.42, "the_cell's_moment_μB": 2, "moment_on_the_guest_μB": 0.04, "highest_filled_orbital": {"eV": -0.02, "percent_on_the_guest": 0}, "lowest_empty_orbital": {"eV": 2.48, "percent_on_the_guest": 1}}, "0": {"is_settled": false, "nearest_atoms_Å": {"N": [1.85, 1.85, 1.86, 2.0]}, "guest_off_its_site_Å": 0.07, "largest_move_of_a_host_atom_Å": 0.35, "the_cell's_moment_μB": 1, "moment_on_the_guest_μB": 0.01, "highest_filled_orbital": {"eV": 0.0, "percent_on_the_guest": 0}, "lowest_empty_orbital": {"eV": 2.7, "percent_on_the_guest": 1}}, "-1": {"is_settled": false, "nearest_atoms_Å": {"N": [1.86, 1.88, 1.89, 1.89]}, "guest_off_its_site_Å": 0.08, "largest_move_of_a_host_atom_Å": 0.37, "the_cell's_moment_μB": 0, "highest_filled_orbital": {"eV": 0.09, "percent_on_the_guest": 1}, "lowest_empty_orbital": {"eV": 7.63, "percent_on_the_guest": 0}}, "-3": {"is_settled": false, "nearest_atoms_Å": {"N": [1.85, 1.86, 1.89, 1.9]}, "guest_off_its_site_Å": 0.1, "largest_move_of_a_host_atom_Å": 1.1, "the_cell's_moment_μB": 0, "highest_filled_orbital": {"eV": 1.4, "percent_on_the_guest": 0}, "lowest_empty_orbital": {"eV": 7.1, "percent_on_the_guest": 0}}}}}, "structure": {"host": {"relaxed_in": "r²SCAN", "relaxed_by": "our DFT code", "cell": {"a": 5.467, "b": 13.926, "c": 4.85}, "sites": [["Si", "8b", 0.097, 0.2023, 0], ["C", "4a", 0, 0, 0.0491], ["N", "8b", 0.0282, 0.0856, 0.0553], ["N", "8b", 0.1257, 0.228, 0.6543]], "starting_structure": "a calculated one from the Materials Project"}, "defect_in_r²SCAN": {"supercell_vectors_Å": [[10.935, 0.0, 0.0], [5.467, -6.963, -7.274], [5.467, 6.963, -7.274]], "the_16_nearest_atoms_from_the_guest_by_charge_Å": {"0": [["N", 0.18, 0.19, -1.84], ["N", 1.68, 0.21, 0.77], ["N", -1.24, 1.16, 0.79], ["N", -0.69, -1.8, 0.44], ["Si", -0.99, 1.25, -2.46], ["Si", 1.73, -0.02, 2.45], ["Si", -1.06, 1.36, 2.45], ["Si", 1.73, -0.06, -2.48], ["Si", -2.72, 1.37, -0.02], ["C", -0.55, -2.99, 0.25], ["Si", 2.78, 1.25, 0.0], ["N", -2.51, 0.94, -1.68], ["N", 0.18, 0.36, 3.15], ["N", 2.93, 0.91, -1.69], ["N", 2.2, -1.68, -2.28], ["N", -0.56, 2.86, -2.15]], "-1": [["N", -0.71, -1.65, 0.5], ["N", 0.23, 0.32, -1.84], ["N", 1.7, 0.34, 0.75], ["N", -1.19, 1.28, 0.76], ["C", -0.56, -2.83, 0.34], ["Si", -0.95, 1.36, -2.47], ["Si", 1.77, 0.1, 2.42], ["Si", -1.02, 1.47, 2.42], ["Si", -2.67, 1.47, -0.03], ["Si", 1.76, 0.06, -2.49], ["Si", 2.81, 1.36, -0.02], ["N", 0.23, 0.49, 3.13], ["N", -2.48, 1.05, -1.7], ["N", 2.24, -1.56, -2.29], ["N", 2.97, 1.03, -1.71], ["N", -0.55, 2.99, -2.17]], "-3, not settled": [["N", 0.23, 0.3, -1.83], ["N", -0.63, -1.68, 0.52], ["N", -1.16, 1.29, 0.79], ["N", 1.71, 0.34, 0.78], ["C", -0.49, -2.85, 0.3], ["Si", 1.77, 0.1, 2.45], ["Si", -0.79, 1.51, -2.5], ["Si", -1.02, 1.47, 2.45], ["Si", -2.64, 1.52, -0.01], ["Si", 1.77, 0.06, -2.49], ["Si", 2.82, 1.35, 0.0], ["N", -2.41, 1.19, -1.71], ["N", 0.25, 0.52, 3.17], ["N", 2.25, -1.56, -2.22], ["N", 3.0, 1.01, -1.68], ["N", 2.38, 2.98, 0.25]]}}}, "notes": {"on all the methods": ["Charges from +1 to −3 were calculated, in a supercell of 84 atoms whose images lie 10.9 Å apart. There, at one mean-value k-point, away from Γ, VASP relaxed 61 defect structures with PBEsol, and then, with r²SCAN, the best at each charge that the defect held. A relaxation stops, often at its first step in the second functional, once it is predicted to gain under 4 meV more in the first or 8 meV in the second (16 after its first step), and that gain is counted. One that runs out of steps may have up to 50 meV left. The size correction (after Kumagai and Oba) uses a static permittivity of 5.0 to 8.9 by axis. Of the structures in PBEsol, 16 began from random distortions, at charges of −1 and −3. Where PBEsol left other forms near the best there, the lowest few were relaxed in r²SCAN too. That stage found no clearly lower state that is counted. Since the first supercell's size can decide between close structures, two more of them, at a charge of −3, were relaxed in r²SCAN in a larger one too. No clearly lower state came of that.", "Only the nearest neighbours are listed, so longer bonds may be left out.", "Every value leaves out spin–orbit coupling, which in r²SCAN hardly changes the host's gap.", "The host was relaxed with its symmetry kept. On a coarser k-mesh that both codes took, VASP's gap with the supercell's PAW files differs from our DFT code's in HSE06 by +0.001 eV (+0.0%), and in DD-RSH-CAM by +0.026 eV (+0.4%).", "DD-RSH-CAM's share of exact exchange comes from the electronic permittivity in r²SCAN, and wasn't made self-consistent. Fitted to the screening in the random-phase approximation on r²SCAN's bands, its inverse range is 1.31 Å⁻¹.", "The search can still miss a lower structure. In 91 settled defects of a random sample, twelve further random starting structures at each charge that they held lowered the least energy at some Fermi level by over 0.1 eV in 11, in r²SCAN's first supercell. The median of those falls was 0.4 eV (17% of the gap), and the largest 1.9 eV. Counting unstable charges too, 27 of 424 states fell by over 0.1 eV. This record's values include no such further random structures.", "To scale any error here, 0.1 eV is 1.7% of this crystal's gap in HSE06. The tests and other runs of ours that the methods' notes cite mostly used earlier builds of the programs."], "on r²SCAN": ["Aligned by the mean electrostatic potential, HSE06's valence-band top lies 0.61 eV below r²SCAN's, and its conduction-band bottom 0.23 eV above r²SCAN's, whose gap is 4.94 eV with the supercell's settings. Unless it is said below, a deep level stays put while those edges move, so its depth changes by that edge's shift.", "With r²SCAN, VASP also relaxed the states that are stable or nearly so in a larger supercell, of 168 atoms whose images lie 13.9 Å apart, and corrected them likewise. That changed their energies by +0.02 eV at 0 with the hole trapped, +0.05 eV at −1, +0.03 eV at −2 and +0.33 eV at −3. The results include those changes, while the structures and the relaxation that follows a capture are the first cell's. Any other charge takes the change of the nearest one that was repeated without a trapped carrier. Counting from the valence-band top, the first cell alone gave (0/−1) at 1.34 eV; (−1/−3) at 5.07 eV. Not all of that is settled. A still larger cell might move (−1/−3) by up to as much again, either way.", "At the level (0/−1) the hole is localised on and around one N (one with 1 C and 1 Si neighbours). Its energy is taken from the orbital that it empties, in the distorted cell with that orbital filled, since r²SCAN would spread it out, and moves with the valence-band top from r²SCAN to HSE06. It isn't known whether the defect can turn positive, since no starting structure put a second hole into the first one's distortion.", "At a charge of −1, it has 4 N at 1.87 to 1.91 Å, where Si had 4 N at 1.69 to 1.73 Å. At a charge of −3, it has 4 N at 1.86 to 1.91 Å, where Si had 4 N at 1.69 to 1.73 Å, and 2 C atoms have moved 0.9 to 1.1 Å off their sites. At a charge of 0 the defect has the localised hole. 43% of its orbital is on one N, with 43% on another N nearby. The first N's bond to C, of 1.22 Å, hardly changes, and its bond to Si, of 1.67 Å, lengthens by 0.08 Å.", "By these energies the crystal can't form from N₂ at 1000 K and 1 bar (−1.03 eV for N), so, of the growths that its competing phases allow, the one that needs the least of that gas is taken, whether or not it is the best. These energies put the crystal 82 meV per atom above its competing phases of other formulas, so it is taken as level with them, which narrows the chemical potentials' range or fixes them.", "At a charge of 0 the defect can capture an electron from the conduction-band bottom, which frees 4.40 eV. The atoms then move, by 1.7 amu^½ Å in mass-weighted distance, and give 0.73 eV to phonons, so the emission peaks at 3.67 eV. Of that relaxation, 0.25 eV is the correction for the cell's size, mostly for the ions' polarisation beyond it. The motion and its forces are only those within the cell. By the forces that set off that motion, the phonons' mean energy is 83 meV, and so the Huang–Rhys factor is 8.7. That makes the band 0.58 eV wide at half its height in the cold, and 0.60 eV at 300 K. The two states' parabolas cross 4.6 eV up, which is the classical barrier to capture without light. Any error in HSE06's gap passes into these energies. Stiff modes rule the phonons' mean energy, so the Huang–Rhys factor is a lower bound. The electron is taken from its band's edge, though by this method it first traps itself in this crystal, by 1.38 eV, which would lower the zero-phonon line by as much. In our tests of an earlier version of this method in GaN, emission peaks were 0.15 to 0.9 eV too low, or 4 to 26% of its gap.", "The search stops at a charge of −3, though the defect may have room for more electrons. So a level may be missing, and the formation energy too high where the Fermi level is high. Runs beyond it were made, but some didn't settle or moved atoms too far out for this cell.", "At a charge of −3, but for the move of the conduction-band bottom to HSE06's, electrons are bound hardly more deeply than in the perfect crystal, if at all, and may lie on the host. So that charge isn't counted. By this method a hole also traps itself in the perfect crystal, by 0.30 eV, so no more than the rest of its depth binds it to the defect. Whether a charge more negative than −1 is stable isn't known, since that turns on an energy that this method can't give.", "These numbers aren't settled, and are only for information. With the Fermi level at the valence-band top, the formation energy came out at 10.30 eV at a charge of −2 and 13.61 eV at −3. Counted from the valence-band top, the runs put the level (−1/−3) at 5.21 eV.", "With the Fermi level at the valence-band top, the formation energy is 3.34 eV at a charge of +1. By these runs that charge is never stable, and in a larger cell the defect may not keep it.", "With the Fermi level less than 2.59 eV below the conduction-band bottom its energy is below zero, so it would form until it had pushed the Fermi level back. No growth is in equilibrium with so unstable a crystal. ", "HSE06 often makes so wide a gap too narrow, by a few tenths of an eV or, in the widest, by over 2 eV, so levels may lie further from one edge or both than is given, and one just inside the true gap may be missed. The edges' error also passes into the formation energies of charged states, and of those with a shallow or localised carrier.", "The chemical potentials rest on energies at 0 K in r²SCAN, by our DFT code, of the elements, the host and any competing phases, each relaxed within its symmetry and searched for lower magnetic states in small cells. Those phases were picked from lists of known and predicted crystals by earlier calculations and learned potentials' estimates, so one may have been missed. Unmeasured cells that seem to be only the host with a little of the guest weren't counted.", "The formation energy depends only on the difference between the two chemical potentials, and other pairs may give the same."], "on HSE06": ["Our DFT code then relaxed the perfect cell and seven of the defect's structures in HSE06, on the same lattice. The perfect cell's atoms moved by up to 0.01 Å, which gained 0.07 eV, and the defect's structures were given the same moves beforehand. The valence-band top and the gap of 5.78 eV are HSE06's by our DFT code for the crystal's own cell, whose atoms were relaxed likewise, but on a k-mesh and with its symmetry kept. That widened the gap by 0.01 eV.", "The study in r²SCAN has these doubts. At a charge of −3, but for the move of the conduction-band bottom to HSE06's, electrons are bound hardly more deeply than in the perfect crystal, if at all, and may lie on the host. So that charge isn't counted. By this method a hole also traps itself in the perfect crystal, by 0.30 eV, so no more than the rest of its depth binds it to the defect. Whether a charge more negative than −1 is stable isn't known, since that turns on an energy that this method can't give. But for a further hole, the hybrid started only from its structures, so a level beside a charge of −3 isn't settled here either.", "At each structure's end our DFT code searched for a lower electronic state, with the net spin free. The atoms were held in that search, so it can miss a state that is lower only once they have moved. For the states that count it found none more than 0.03 eV lower.", "At a charge of +1 the defect was also relaxed from this hybrid's state at a charge of 0, with a further hole put on another N nearby, which gave the state that counts, whose gain on relaxing is from there. It takes the larger supercell's change at 0, whatever is said of its own charge.", "With r²SCAN, VASP also relaxed the states that are stable or nearly so in a larger supercell, of 168 atoms whose images lie 13.9 Å apart, and corrected them likewise. That changed their energies by +0.02 eV at 0, +0.05 eV at −1, +0.03 eV at −2 and +0.33 eV at −3. HSE06 wasn't run in that cell, and its energies at those charges are given the same changes. A still larger cell might move a level by up to as much again, either way. Any other charge takes the change of the nearest one that was repeated without a trapped carrier. Where its own hole is spread and not trapped, that state takes the change of the one without it.", "As the Fermi level rises through the gap, the defect's charge seems to go from 0 to −1, then −3. (0/−1) lies 0.61 eV above the valence-band top and 5.17 eV below the conduction-band bottom. (−1/−3) isn't settled, and came out 5.22 eV above the valence-band top and 0.56 eV below the conduction-band bottom. It takes more than one electron at once (negative U), and there the charge −2 lies 2.21 eV higher. No positive state was found to be stable in the gap.", "Counting from the valence-band top, the study from r²SCAN's energies, in HSE06's gap of 5.77 eV on r²SCAN's structure, has (0/−1) at 1.38 eV; (−1/−3) at 5.21 eV. That study's energy at a charge of 0 isn't plain r²SCAN's, whose self-interaction tends to spread a carrier. The trapped hole's energy is taken from its orbital, as calculated in the same structure without that carrier. Not all of that study's levels are settled.", "At a charge of −1, it has 4 N at 1.87 to 1.91 Å, where Si had 4 N at 1.69 to 1.73 Å. At a charge of 0, with one unpaired electron and 76% of the atoms' spin on two N, it has 4 N at 1.86 to 1.97 Å, where Si had 4 N at 1.69 to 1.73 Å. At a charge of −3, it has 4 N at 1.87 to 1.91 Å, where Si had 4 N at 1.69 to 1.73 Å, and 2 C atoms have moved 0.9 to 1.1 Å off their sites.", "The defect's own relaxation in HSE06 gained 0.56 eV at +1, 0.02 eV at 0, 0.02 eV at −1, 0.08 eV at −2 and 0.02 eV at −3. With self-interaction taken out, the study in r²SCAN traps a hole 1.38 eV from the valence-band top, at a charge of 0. Methods can differ by half an eV or more on such a carrier, even on one structure.", "At a charge of 0 the defect can capture an electron from the conduction-band bottom, which frees 5.17 eV. The atoms then move, by 1.6 amu^½ Å in mass-weighted distance, and give 0.65 eV to phonons, so the emission peaks at 4.52 eV. Of that relaxation, 0.21 eV is the correction for the cell's size, mostly for the ions' polarisation beyond it. The motion and its forces are only those within the cell. By the forces that set off that motion, the phonons' mean energy is 81 meV, and so the Huang–Rhys factor is 8.0. That makes the band 0.54 eV wide at half its height in the cold, and 0.57 eV at 300 K. The two states' parabolas cross 7.8 eV up, which is the classical barrier to capture without light. Any error in HSE06's gap passes into these energies. Stiff modes rule the phonons' mean energy, so the Huang–Rhys factor is a lower bound. This hybrid's light, as it's calculated here, wasn't checked against measurement.", "The search stops at a charge of −3, though the defect may have room for more electrons. So a level may be missing where the Fermi level is high. Runs beyond it were made, but some didn't settle or moved atoms too far out for this cell.", "HSE06 often makes so wide a gap too narrow, by a few tenths of an eV or, in the widest, by over 2 eV, so levels may lie further from one edge or both than is given, and one just inside the true gap may be missed.", "The search can miss holes that are trapped on separate anions, and the hybrid was given a further start for them only where its notes say so, on one choice of atoms. So a state with several holes may lie lower than any here, by some tenths of an eV or more, which would move or add levels on the valence band's side."], "on DD-RSH-CAM": ["Our DFT code then relaxed the perfect cell and seven of the defect's structures in DD-RSH-CAM, on the same lattice. The perfect cell's atoms moved by up to 0.05 Å, which gained 0.35 eV, and the defect's structures were given the same moves beforehand. The valence-band top and the gap of 7.46 eV are DD-RSH-CAM's by our DFT code for the crystal's own cell, whose atoms were relaxed likewise, but on a k-mesh and with its symmetry kept. That widened the gap by 0.04 eV. DD-RSH-CAM's share of exact exchange falls from 100% at short range to 30% at long range, which is the inverse of the crystal's electronic permittivity, and is half way between at 0.4 Å.", "The study in r²SCAN has these doubts. At a charge of −3, but for the move of the conduction-band bottom to HSE06's, electrons are bound hardly more deeply than in the perfect crystal, if at all, and may lie on the host. So that charge isn't counted. By this method a hole also traps itself in the perfect crystal, by 0.30 eV, so no more than the rest of its depth binds it to the defect. Whether a charge more negative than −1 is stable isn't known, since that turns on an energy that this method can't give. But for a further hole, the hybrid started only from its structures, so a level beside a charge of −3 isn't settled here either.", "At each structure's end our DFT code searched for a lower electronic state, with the net spin free. The atoms were held in that search, so it can miss a state that is lower only once they have moved. For the states that count it found none more than 0.03 eV lower.", "At a charge of +1 the defect was also relaxed from this hybrid's state at a charge of 0, with a further hole put on another N nearby, which gave the state that counts, whose gain on relaxing is from there. It takes the larger supercell's change at 0, whatever is said of its own charge.", "With r²SCAN, VASP also relaxed the states that are stable or nearly so in a larger supercell, of 168 atoms whose images lie 13.9 Å apart, and corrected them likewise. That changed their energies by +0.02 eV at 0, +0.05 eV at −1, +0.03 eV at −2 and +0.33 eV at −3. DD-RSH-CAM wasn't run in that cell, and its energies at those charges are given the same changes. A still larger cell might move a level by up to as much again, either way. Any other charge takes the change of the nearest one that was repeated without a trapped carrier. Where its own hole is spread and not trapped, that state takes the change of the one without it.", "As the Fermi level rises through the gap, the defect's charge seems to go from +1 to 0, then −1, then −3. (+1/0) lies 0.91 eV above the valence-band top and 6.54 eV below the conduction-band bottom. (0/−1) lies 1.58 eV above the valence-band top and 5.88 eV below the conduction-band bottom. (−1/−3) isn't settled, and came out 6.36 eV above the valence-band top and 1.10 eV below the conduction-band bottom. It takes more than one electron at once (negative U), and there the charge −2 lies 2.35 eV higher.", "Counting from the valence-band top, the study from r²SCAN's energies, in HSE06's gap of 5.8 eV, has (0/−1) at 1.38 eV; (−1/−3) at 5.21 eV. That puts (0/−1) 4.40 eV and (−1/−3) 0.56 eV below HSE06's conduction-band bottom. That study's energy at a charge of 0 isn't plain r²SCAN's, whose self-interaction tends to spread a carrier. The trapped hole's energy is taken from its orbital, as calculated in the same structure without that carrier. Not all of that study's levels are settled.", "At a charge of −1, it has 4 N at 1.86 to 1.89 Å, where Si had 4 N at 1.69 to 1.73 Å. At a charge of 0, with one unpaired electron and 83% of the atoms' spin on two N, it has 4 N at 1.85 to 2.00 Å, where Si had 4 N at 1.69 to 1.73 Å. At a charge of +1, with two unpaired electrons and 79% of the atoms' spin on three N, it has 4 N at 1.83 to 1.95 Å, where Si had 4 N at 1.69 to 1.73 Å. At a charge of −3, it has 4 N at 1.85 to 1.90 Å, where Si had 4 N at 1.69 to 1.73 Å, and 2 C atoms have moved 0.9 to 1.1 Å off their sites.", "The defect's own relaxation in DD-RSH-CAM gained 0.48 eV at +1, 0.10 eV at 0, 0.10 eV at −1, 0.32 eV at −2 and 0.13 eV at −3. With self-interaction taken out, the study in r²SCAN traps a hole 1.38 eV from the valence-band top, at a charge of 0. Methods can differ by half an eV or more on such a carrier, even on one structure.", "At a charge of 0 the defect can capture an electron from the conduction-band bottom, which frees 5.88 eV. The atoms then move, by 1.7 amu^½ Å in mass-weighted distance, and give 0.85 eV to phonons, so the emission peaks at 5.03 eV. Of that relaxation, 0.23 eV is the correction for the cell's size, mostly for the ions' polarisation beyond it. The motion and its forces are only those within the cell. By the forces that set off that motion, the phonons' mean energy is 82 meV, and so the Huang–Rhys factor is 10. That makes the band 0.62 eV wide at half its height in the cold, and 0.65 eV at 300 K. The two states' parabolas cross 7.4 eV up, which is the classical barrier to capture without light. Any error in DD-RSH-CAM's gap passes into these energies. Stiff modes rule the phonons' mean energy, so the Huang–Rhys factor is a lower bound. This hybrid's light, as it's calculated here, wasn't checked against measurement.", "The search stops at a charge of −3, though the defect may have room for more electrons. So a level may be missing where the Fermi level is high. Runs beyond it were made, but some didn't settle or moved atoms too far out for this cell.", "In the study in r²SCAN, the last hole at a charge of +1 is bound hardly more deeply, if at all, than one that traps itself in the perfect crystal, which gains 0.30 eV with its self-interaction avoided. So it may belong or pass to the host, and that charge may not be stable.", "The search can miss holes that are trapped on separate anions, and the hybrid was given a further start for them only where its notes say so, on one choice of atoms. So a state with several holes may lie lower than any here, by some tenths of an eV or more, which would move or add levels on the valence band's side.", "A further hole began with its spin parallel to the others. "]}, "run_times": ["HSE06 single point, with a search for lower states, in our DFT code, 2 runs (84 atoms): 101 to 339 s each on 8 vCPUs (Intel Xeon).", "HSE06 relaxation, with a search for lower states, in our DFT code, 8 runs (84 atoms): 286 to 2,514 s each on 8 vCPUs (AMD EPYC, Intel Xeon).", "HSE06 band edges of the host in our DFT code (14 atoms): 15 s on 16 vCPUs (AMD EPYC).", "HSE06 relaxation of the host's own cell in our DFT code (14 atoms): 46 s on 8 vCPUs (Intel Xeon).", "HSE06 band edges of the host in our DFT code (14 atoms): 40 s on 8 vCPUs (AMD EPYC).", "DD-RSH-CAM single point, with a search for lower states, in our DFT code, 2 runs (84 atoms): 179 to 1,640 s each on 8 vCPUs (AMD EPYC, Intel Xeon).", "DD-RSH-CAM relaxation, with a search for lower states, in our DFT code, 9 runs (84 atoms): 698 to 7,123 s each on 8 vCPUs (AMD EPYC, Intel Xeon).", "DD-RSH-CAM band edges of the host in our DFT code (14 atoms): 22 s on 16 vCPUs (AMD EPYC).", "DD-RSH-CAM relaxation of the host's own cell in our DFT code (14 atoms): 86 s on 8 vCPUs (AMD EPYC).", "DD-RSH-CAM band edges of the host in our DFT code (14 atoms): 120 s on 8 vCPUs (Intel Xeon).", "HSE06 single point of a reference in our DFT code, 2 runs (2 to 4 atoms): 13 to 38 s each on 8 vCPUs (AMD EPYC).", "r²SCAN single point, with a search for lower states, in our DFT code, 4 runs (84 atoms): 42 to 119 s each on 8 vCPUs (AMD EPYC, Intel Xeon).", "r²SCAN single point of a reference in our DFT code, 2 runs (2 to 4 atoms): 3 to 4 s each on 8 vCPUs (AMD EPYC)."]}